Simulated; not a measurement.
{"formula": "GeSbP", "space_group": "Pm", "property": "electronic permittivity and Born charges", "method": {"name": "HSE06 perturbation theory, with the ions held, on the structure from r²SCAN+rVV10", "program": "dft", "known_error": "In our tests of HSE06 on 19 crystals without moments, the electronic permittivity was typically 2% from the measured one, and at worst 35% too low."}, "notes": ["The structure's stability wasn't tested in HSE06.", "The values leave out spin–orbit coupling."], "caution": "Some of these results are doubtful; see the notes after them.", "values": {"electronic_permittivity": null, "refractive_index": null, "principal_refractive_indices": null, "birefringence": null, "reflectance_below_the_gap": null, "electronic_polarisability_Å3_per_formula_unit": null, "electronic_permittivity_tensor": null, "born_charges_e": null}, "structure": {"cell": {"a": 5.907, "b": 3.759, "c": 7.012, "beta": 101.31}, "sites": [["Ge", "1a", 0, 0, 0], ["Ge", "1b", 0.4553, 0.5, 0.8095], ["Sb", "1a", 0.1297, 0, 0.3887], ["Sb", "1b", 0.4925, 0.5, 0.4339], ["P", "1a", 0.5991, 0, 0.0004], ["P", "1b", 0.0549, 0.5, 0.8091]], "relaxed_in": "r²SCAN+rVV10", "starting_structure": "a calculated one from the Alexandria database"}, "ground_state": {"method": "r²SCAN+rVV10", "program": "dft", "energy_above_hull_meV_per_atom": 82, "magnetic_order": "none"}, "notes_on_the_results": {"notes": ["The numbers that follow are only as calculated, and are too unsure to count as results. The response to a field didn't converge with the k-points of our usual mesh, and no finer one was run.", "Electronic permittivity ε∞, with the ions held: 12.27 along b, and from 10.39 to 13.86 in the plane of a and c, with a mean of 12.17. Well below the gap and above the vibrations, the mean gives a refractive index of 3.489, and the birefringence is 0.500.", "Born charges in e, as means over directions: Ge1 +2.05 (principal values +1.42, +1.63 and +3.11), Ge2 +1.83 (principal values +1.41, +1.85 and +2.23), Sb1 −0.24 (principal values −0.61, −0.08 and −0.03), Sb2 +0.10 (principal values −0.11, +0.01 and +0.41), P1 −1.90 (principal values −2.29, −1.84 and −1.57), P2 −1.84 (principal values −2.09, −1.95 and −1.50).", "Where the gap without exact exchange is narrow or closed, as it is here, HSE06's electronic permittivity can be far off.", "The remaining notes are on the crystal's structure and ground state.", "In r²SCAN+rVV10, a gap as narrow as this crystal's is often half the real one, or less."]}, "run_times": {"this_property": ["HSE06 single point (6 atoms, 48 k-points): 17 s on 16 vCPUs (Intel Xeon).", "HSE06 DFPT permittivity and Born charges with their ground state (6 atoms, 48 k-points): 11 min on 16 vCPUs (Intel Xeon).", "Together these used 3.1 vCPU-hours."]}}